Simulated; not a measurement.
{"material": "Pm-3m ScPt₃(110) on P6₃/mcm Hf₅Al₃N(10-10)", "family": "joints between two conductors", "design": {"substrate": "Hf5Al3N", "film": "ScPt3", "fit": 1}, "method": "One abrupt interface between two stoichiometric slabs in vacuum, at 0 K, with the film strained to the substrate. Indices are on the axes of each space group's standard setting. Each crystal was relaxed beforehand in r²SCAN+rVV10 in VASP. The learned potential PET-MAD ranked its faces and endings, and with D3 chose the arrangement, and but for magnetic metals and some other magnets set the film's thinning and inner displacements and each slab's far face, which DFT holds as they are. r²SCAN+rVV10 in our DFT code (PAW, 480 eV, dipole correction) relaxed up to 6 Å on each side of the interface, and the same atoms of each slab alone, for up to three pairs of endings. The values are those of the pair with the highest work of separation less the cost of its two cuts, which is the potential's less what the bare slabs gain in DFT.", "check_against_measurements": {"summary": "The works were compared with published values for 30 pairs. The 6 pairs of solid elements, whose values rest on estimated surface energies, were 0.27 J/m² off (root mean square), but the 24 of a metal on a carbide, nitride or boride, mostly measured as liquid drops and then raised by 28% (the median by which the solid metals' calculated surface energies exceed their liquids' measured surface tensions), were 1.3 J/m² too high on average, and their differences hardly beat predicting none (1.15 against 1.26 J/m²). The work functions of 41 faces, nearly all of elements, were 0.31 eV off, and 0.11 eV too low on average. Works between other compounds, and the distance, are unchecked. About a fifth of the library was added after this comparison: most of its magnets, ordered alloys and semimetals, every crystal of over 24 atoms, and those with Pr, Nd or a noble gas.", "properties": {"work of separation": {"bar": "missed, with an error in a change of 1.18 J/m², against a bar of 0.45 and 1.44 for predicting no change", "least_change_taken_as_resolved": "1.45 J/m²"}, "contact potential": {"bar": "missed, with an error in a change of 0.41 eV, against a bar of 0.30 and 0.82 for predicting no change", "least_change_taken_as_resolved": "0.45 eV"}}}, "warnings": ["Nothing tests how far the two crystals would react in time, or whether this interface could be grown. Other faces, endings or oxygen contents can give very different values."], "substrate": {"formula": "Hf5Al3N", "space_group": "P6_3/mcm", "lattice_lengths_A": [8.031, 8.031, 5.629], "face": "(10-10)", "cells_in_the_ending": 1, "outer_planes_before_relaxing": "Al₂, Hf₂ at 0.5 Å, Hf₂ at 1.2 Å, Hf₂Al₂N₂ at 2.8 Å", "on_the_relaxed_bare_face": "each element's outermost atom lies at a depth of 0.0 Å for Al, 0.6 Å for Hf and 2.9 Å for N", "bare_work_function_eV": 4.72}, "film": {"formula": "ScPt3", "space_group": "Pm-3m", "lattice_lengths_A": [3.973, 3.973, 3.973], "face": "(110)", "cells_in_the_ending": 1, "outer_planes_before_relaxing": "Pt₂, ScPt at 1.4 Å, Pt₂ at 2.8 Å", "on_the_relaxed_bare_face": "each element's outermost atom lies at a depth of 0.0 Å for Pt and 1.2 Å for Sc", "note": "The lattice lengths are the unstrained crystal's, and the bare levels the strained film's.", "bare_work_function_eV": 4.82}, "fit": "2 cells of ScPt₃(110) on 1 of Hf₅Al₃N(10-10), with [1-10] along [0001], in 45.2 Å² and 76 atoms; the film is strained by +1.1% and +0.2% in the plane and −0.2% along its normal", "values": {"work_of_separation_J_per_m2": 4.92, "shortest_distance_across_A": 2.43, "contact_potential_eV": 0.11}, "standard_errors": {}, "definitions": {"work_of_separation_J_per_m2": "The energy to part the interface into two relaxed slabs, with the film still strained.", "shortest_distance_across_A": "The shortest distance between an atom of the substrate and one of the film.", "contact_potential_eV": "The film's work function less the substrate's, on the bare faces that join."}, "search": ["the learned potential PET-MAD, with D3's dispersion, relaxed 32 placings of 2 pairs of endings, and has a work of separation of 5.27 J/m² for this one", "Hf₅Al₃N ends, before relaxing and in one cell of its face, in Al₂, Hf₂ at 0.5 Å, Hf₂ at 1.2 Å, Hf₂Al₂N₂ at 2.8 Å", "ScPt₃ ends, before relaxing and in one cell of its face, in Pt₂, ScPt at 1.4 Å, Pt₂ at 2.8 Å"], "other_endings": [], "bonding": "shortest distance across 2.43 Å (Pt–Al, the film's atom first); contacts within 1.17 times their covalent radii and 0.7 Å of both atoms' shortest: Pt–Al 15.5 per nm² at 2.43–2.69 Å, Pt–Hf 13.3 per nm² at 2.53–2.84 Å, Sc–Al 2.2 per nm² at 2.94 Å", "structure": {"cell_A": [[5.629, 0.0, 0.0], [0.0, 8.031, 0.0], [0.0, 0.0, 40.32]], "symbols": "Al Al Hf Hf Hf Hf Hf Hf Al Al N N Hf Hf Hf Hf Al Al Al Al Hf Hf Hf Hf Hf Hf Al Al N N Hf Hf Hf Hf Al Al Sc Pt Pt Pt Sc Pt Pt Pt Sc Pt Pt Pt Sc Pt Pt Pt Sc Pt Pt Pt Sc Pt Pt Pt Sc Pt Pt Pt Sc Pt Pt Pt Sc Pt Pt Pt Sc Pt Pt Pt", "substrate_atoms": 36, "positions_from_the_learned_potential_A": [[4.22, 5.57, 6.87], [1.41, 2.46, 6.87], [0.0, 0.0, 7.45], [2.82, 0.0, 7.45], [1.41, 4.93, 8.25], [4.22, 3.1, 8.25], [4.22, 5.83, 9.76], [1.41, 2.2, 9.76], [4.22, 0.77, 9.78], [1.41, 7.26, 9.78], [0.0, 4.01, 9.79], [2.82, 4.01, 9.79], [4.22, 3.11, 11.37], [1.41, 4.92, 11.36], [0.0, 0.0, 12.1], [2.81, 0.0, 12.1], [1.41, 2.39, 12.58], [4.22, 5.64, 12.58], [4.22, 1.62, 13.93], [1.41, 6.41, 13.93], [0.0, 4.02, 14.41], [2.81, 4.02, 14.41], [1.43, 0.87, 15.17], [4.25, 7.16, 15.17], [4.25, 1.82, 16.76], [1.44, 6.2, 16.78], [4.2, 4.85, 16.63], [1.34, 3.18, 16.63], [0.06, 0.0, 16.78], [2.87, 8.02, 16.78], [4.32, 7.14, 18.36], [1.5, 0.9, 18.33], [5.56, 4.14, 18.84], [2.75, 3.93, 18.77], [1.6, 6.3, 19.79], [4.38, 1.72, 19.65], [5.06, 5.98, 33.45], [2.24, 5.98, 33.35], [0.82, 7.99, 32.25], [3.67, 7.98, 32.25], [2.24, 5.97, 30.73], [5.06, 5.98, 30.79], [3.65, 7.98, 29.36], [0.83, 7.98, 29.36], [5.05, 5.97, 27.98], [2.24, 5.97, 27.98], [0.83, 7.98, 26.58], [3.65, 7.98, 26.58], [2.23, 5.99, 25.21], [5.06, 5.99, 25.15], [3.63, 7.96, 23.75], [0.81, 7.96, 23.74], [5.09, 6.03, 22.28], [2.3, 5.98, 22.42], [0.48, 0.19, 20.81], [3.25, 7.94, 20.8], [5.06, 1.96, 33.45], [2.24, 1.96, 33.35], [0.82, 3.97, 32.25], [3.67, 3.97, 32.25], [2.24, 1.96, 30.73], [5.06, 1.96, 30.79], [3.65, 3.97, 29.36], [0.83, 3.97, 29.36], [5.05, 1.96, 27.98], [2.24, 1.96, 27.98], [0.83, 3.97, 26.58], [3.65, 3.97, 26.58], [2.24, 1.95, 25.16], [5.05, 1.94, 25.22], [3.66, 3.98, 23.83], [0.84, 3.99, 23.82], [5.05, 1.96, 22.56], [2.21, 1.93, 22.4], [1.15, 4.0, 21.06], [3.88, 3.84, 21.09]], "relaxed_positions_A": [[4.22, 5.57, 6.87], [1.41, 2.46, 6.87], [0.0, 0.0, 7.45], [2.82, 0.0, 7.45], [1.41, 4.93, 8.25], [4.22, 3.1, 8.25], [4.22, 5.83, 9.76], [1.41, 2.2, 9.76], [4.22, 0.77, 9.78], [1.41, 7.26, 9.78], [0.0, 4.01, 9.79], [2.82, 4.01, 9.79], [4.22, 3.11, 11.37], [1.41, 4.92, 11.36], [0.0, 0.0, 12.1], [2.81, 0.0, 12.1], [1.41, 2.39, 12.58], [4.22, 5.64, 12.58], [4.22, 1.62, 13.93], [1.41, 6.41, 13.93], [0.0, 4.02, 14.41], [2.81, 4.02, 14.41], [1.42, 0.87, 15.17], [4.24, 7.16, 15.18], [4.25, 1.84, 16.77], [1.43, 6.2, 16.79], [4.19, 4.85, 16.63], [1.34, 3.19, 16.63], [0.06, 0.01, 16.81], [2.87, 8.02, 16.81], [4.29, 7.14, 18.35], [1.49, 0.89, 18.32], [5.57, 4.21, 18.85], [2.76, 3.86, 18.78], [1.69, 6.29, 19.83], [4.49, 1.73, 19.69], [5.06, 5.98, 33.47], [2.24, 5.98, 33.37], [0.81, 7.99, 32.27], [3.67, 7.99, 32.27], [2.24, 5.98, 30.75], [5.06, 5.98, 30.81], [3.65, 7.98, 29.38], [0.83, 7.98, 29.38], [5.05, 5.98, 28.0], [2.24, 5.98, 28.0], [0.83, 7.98, 26.6], [3.65, 7.98, 26.6], [2.24, 5.99, 25.22], [5.06, 5.99, 25.19], [3.64, 7.95, 23.76], [0.82, 7.96, 23.76], [5.08, 6.03, 22.31], [2.28, 5.98, 22.42], [0.59, 0.21, 20.84], [3.36, 7.94, 20.84], [5.06, 1.97, 33.47], [2.24, 1.96, 33.37], [0.81, 3.97, 32.27], [3.67, 3.97, 32.27], [2.24, 1.96, 30.75], [5.06, 1.96, 30.81], [3.65, 3.97, 29.38], [0.83, 3.97, 29.38], [5.05, 1.96, 28.0], [2.24, 1.96, 28.0], [0.83, 3.97, 26.6], [3.65, 3.97, 26.6], [2.24, 1.95, 25.18], [5.05, 1.95, 25.24], [3.65, 3.99, 23.83], [0.83, 3.99, 23.83], [5.06, 1.97, 22.57], [2.22, 1.93, 22.43], [1.11, 3.97, 21.08], [3.87, 3.85, 21.09]], "largest_force_eV_per_A": 0.019}, "run_times": ["structure search with the learned potential PET-MAD and D3 (76 atoms): 233 s on 16 vCPUs (Intel Xeon).", "r²SCAN+rVV10 relaxation of a slab in our DFT code, 3 runs (36 to 76 atoms): 81 to 193 s each on 16 vCPUs (Intel Xeon).", "r²SCAN+rVV10 single point of a slab in our DFT code, 3 runs (36 to 76 atoms): 54 to 304 s each on 16 vCPUs (Intel Xeon)."]}